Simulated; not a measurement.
{"formula": "SrMg3SiN4", "space_group": "I4_1/a", "property": "relaxed structure and ground state", "method": {"name": "optB88-vdW", "program": "VASP 6.6.1", "in_general": "The crystal is relaxed with density functional theory in VASP, a plane-wave PAW code, using optB88-vdW, a nonlocal van der Waals functional, with spin. DFT starts from a learned potential's guess (PET-MAD or PET-OMat) where that lies near the starting structure, and from the starting structure too where the guess goes far. A few collinear magnetic orders are tried wherever a moment survives, and the relaxation keeps the starting symmetry unless such an order lowers it. All this is at 0 K, for perfectly ordered crystals, without zero-point energy, spin–orbit coupling or a Hubbard U. VASP gives the energies, forces and stresses, and our own optimiser moves the atoms and the cell, with the stress corrected for the finite cutoff."}, "structure": {"origin_choice": 2, "cell": {"a": 11.577, "c": 13.566}, "sites": [["Sr", "16f", 0.2396, 0.0102, 0.3237], ["Mg", "16f", 0.0048, 0.391, 0.8204], ["Mg", "16f", 0.0217, 0.4096, 0.56], ["Mg", "16f", 0.0262, 0.4043, 0.0622], ["Si", "16f", 0.035, 0.4266, 0.3066], ["N", "16f", 0.0456, 0.095, 0.4174], ["N", "16f", 0.0541, 0.0769, 0.1998], ["N", "16f", 0.0801, 0.0748, 0.6856], ["N", "16f", 0.0931, 0.0865, 0.9481]], "relaxed_in": "optB88-vdW", "starting_structure": "a measured one from the Crystallography Open Database", "before_relaxation": {"space_group": "I4_1/a", "origin_choice": 2, "cell": {"a": 11.495, "c": 13.512}, "sites": [["Sr", "16f", 0.2409, 0.0068, 0.3196], ["Mg", "16f", 0.0063, 0.3931, 0.8193], ["Mg", "16f", 0.0213, 0.4104, 0.5607], ["Mg", "16f", 0.0249, 0.4056, 0.0623], ["Si", "16f", 0.0331, 0.4247, 0.3075], ["N", "16f", 0.0473, 0.0947, 0.4196], ["N", "16f", 0.0554, 0.0783, 0.1985], ["N", "16f", 0.0786, 0.0765, 0.6862], ["N", "16f", 0.0904, 0.0852, 0.9469]]}}, "values": {"volume_Å3_per_atom": 12.63, "density_g_per_cm3": 3.57, "formation_energy_eV_per_atom": -1.203, "band_gap_eV": 2.64, "least_direct_gap_eV": 2.96, "magnetic_order": "none"}, "measured": ["Measured at an unlisted temperature: a = 11.495 Å and c = 13.512 Å (Schmiechen et al., Chemistry of Materials, 2014; COD 4001936). The relaxed volume is 1.8% larger. In the measured cell, the relaxed fractional coordinates put every atom within 0.07 Å of its measured place."], "notes_on_the_results": {"notes": ["Relaxed SrMg₃SiN₄: space group I4_1/a, 72 atoms in the primitive cell, 12.63 Å³ per atom, 3.57 g/cm³", "Neighbours: Sr has 8 N (7 at 2.65 to 2.97 and 1 at 3.41 Å), 7 Mg at 3.20 to 3.40 Å, 3 Si (1 at 3.22, 1 at 3.24 and 1 at 3.27 Å) and 2 Sr at 3.40 Å [3 more N at 3.74 to 3.83 Å]. Mg1 has 5 N (4 at 2.07 to 2.24 and 1 at 2.85 Å) and 1 Si at 2.76 Å. Mg2 has 4 N at 2.00 to 2.19 Å [MgN₄, with angles of 83 to 123°]. Mg3 has 4 N at 2.07 to 2.25 Å [MgN₄, with angles of 96 to 121°]. Si has 4 N (2 at 1.78, 1 at 1.79 and 1 at 1.80 Å) [SiN₄ tetrahedron, angles 104 to 116°]. N1 has 1 Si at 1.79 Å, 4 Mg (3 at 2.07 to 2.19 and 1 at 2.85 Å) and 2 Sr at 2.76 and 3.41 Å. N2, N3 and N4 have 1 Si at 1.78 to 1.80 Å, 3 Mg at 2.00 to 2.25 Å and 2 Sr at 2.65 to 2.97 Å. The shortest Mg–Mg distance is 2.70 Å and Mg–Si 2.70 Å.", "Formation energy: −1.203 eV per atom, from fcc Sr (space group Fm-3m), hcp Mg (space group P6_3/mmc), Si (space group Fd-3m) and N₂ molecules.", "Magnetism: no moments survive from a start with parallel spins.", "Band gap (optB88-vdW): 2.64 eV, indirect, from a point near k = (0, 0, 0.83) to Γ. The least direct gap is 2.96 eV, at Γ. Here k is in the reciprocal axes of the conventional cell."]}, "run_times": {"this_calculation": ["The learned potential PET-MAD, first guess at the structure, which DFT may not use (72 atoms): 14 s on 4 vCPUs (AMD EPYC).", "VASP, optB88-vdW single point, 2 runs (72 atoms): 15 min (3×3×3 k-mesh) and 40 min (2×2×2 k-mesh, spin-polarised, light settings) on 32 vCPUs (Intel Xeon).", "The learned potential PET-OMat, finite-difference Hessian to precondition DFT's relaxation (72 atoms): 21 s on 4 vCPUs (AMD EPYC).", "VASP, optB88-vdW relaxation (72 atoms, 2×2×2 k-mesh, 4 steps): 36 min on 32 vCPUs (Intel Xeon).", "VASP, optB88-vdW single point with band energies (72 atoms, 16 k-points, bands at 36 k-points): 38 min on 32 vCPUs (Intel Xeon).", "Together these used 69 vCPU-hours."]}}